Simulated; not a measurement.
{"formula": "Li2CO3", "space_group": "C2/c", "property": "the electronic and static permittivities, Born charges and optical vibrations at Γ", "method": {"name": "the dielectric response, starting from the crystal as relaxed in RPBE", "program": "our DFT code", "run_in": "RPBE", "as_run": ["Our DFT code calculated the response to a field and the vibrations at Γ by perturbation theory in RPBE, for the relaxed crystal."], "by_quantity": ["birefringence: RPBE, of the electrons alone, at long wavelengths; in size", "refractive index: RPBE, of the electrons alone, at long wavelengths"], "in_general": "Perturbation theory gives the electronic permittivity and, except in most magnets, the Born charges. Where it can't take the ground state's functional, another stands in. Harmonic vibrations give the ions' part. Against measurements, r²SCAN's electronic permittivity was typically 5% off (HSE06's 2%), at worst 31% high or 66% low, and the top frequency 3%. Across 120 crystals, r²SCAN's static permittivity was typically 4% off below 20, and 21% above. Our DFT code gives the electrons' response and force constants. A repeat uses VASP. Our own scripts take slopes where runs give only forces or Berry phases, impose symmetry and sum rules, find the modes, and apply Gonze and Lee's formulas."}, "notes": ["Our DFT code calculated the response to a field and the vibrations at Γ by perturbation theory in RPBE, for the relaxed crystal."], "structure": {"cell": {"a": 8.455, "b": 5.07, "c": 6.599, "beta": 114.19}, "sites": [["Li", "8f", 0.2001, 0.0483, 0.3416], ["C", "4e", 0, 0.5639, 0.25], ["O", "4e", 0, 0.818, 0.25], ["O", "8f", 0.1469, 0.4349, 0.3159]], "relaxed_in": "RPBE", "starting_structure": "a measured one from the Crystallography Open Database"}, "values": {"electronic_permittivity": 2.3, "static_permittivity": 5.8, "refractive_index": 1.516, "birefringence": 0.16, "lowest_optical_vibration_at_Γ_in_cm⁻¹": 95, "highest_vibration_at_Γ_without_the_longitudinal_shift_in_cm⁻¹": 1418, "highest_vibration_at_Γ_with_the_longitudinal_shift_in_cm⁻¹": 1541}, "notes_on_the_results": {"notes": ["Electronic permittivity ε∞, with the ions held: 2.44 along b, and from 1.99 to 2.46 in the plane of a and c, with a mean of 2.30. Well below the gap and above the vibrations, the mean gives a refractive index of 1.516, and the birefringence is 0.160.", "Born charges in e, as means over directions: Li +1.07, C +1.98 (principal values +0.30, +2.76 and +2.88), O1 −1.34 (principal values −2.27, −1.13 and −0.64), O2 −1.39 (principal values −2.34, −1.02 and −0.82).", "Static permittivity, with the ions free and the cell held: 5.29 along b, and from 5.48 to 6.48 in the plane of a and c, with a mean of 5.75. Of the 3.45 that the ions add to the mean, 0.88 comes from the vibration at 290 cm⁻¹ (kinetic energy 64% Li and 33% O), 0.43 from that at 146 cm⁻¹ (88% O and 12% Li) and 0.42 from that at 364 cm⁻¹ (91% Li). The polar vibrations' mean frequency, weighted by what each adds and taken over inverse squares, is 278 cm⁻¹.", "Optical vibrations at Γ, without the longitudinal shift, run from 95 to 1418 cm⁻¹, and number 33. The lowest one's kinetic energy is 77% O and 14% C, and the highest one's 73% C and 27% O. With the field that a long polar wave brings, the highest frequency in any direction is 1541 cm⁻¹."]}, "run_times": {"this_calculation": ["Our DFT code, RPBE DFPT Γ-point phonons, permittivity and Born charges with their ground state (12 atoms, 75 k-points): 21 s on 16 vCPUs (AMD EPYC)."]}}